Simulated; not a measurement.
{"formula": "Ca2La4Sb3N2", "space_group": "I4/mmm", "property": "orbital make-up of the electronic states", "method": {"name": "r²SCAN+rVV10, with Löwdin's projections of the states", "program": "our DFT code", "known_error": "In our tests on 61 crystals, our DFT code and VASP agreed within 0.05 eV on a centre and 1 point on a share nine times in ten, but another choice of orbitals often changes a share by 10 to 60% of itself, and typically moves a centre by 0.1 eV, or by 0.3 for an early metal's d and 0.7 for a metal's p."}, "notes": ["Our DFT code projects the states on free atoms' orbitals, made orthogonal by Löwdin's method, and our own script averages over energy, so counts and shares are approximate.", "A shell's centre is the mean energy of the middle 80% of its filled states, over all its element's atoms, and its marks are the means around their 10% and 90% points. Its count includes its share of the bonds, so a formally empty shell has one too.", "What a shell has below the lowest energy that is counted, as in the 2s bands of N, O and F, is left out, so its count can be short.", "Energies are from the Fermi level, and states are counted down to −12 eV, or −17 for Sb 5s. A shell may have gaps between its marks, so its centre is a mean and needn't be a level. Weight in a distant band can pull a mark far out, and the centre too.", "Densities of states are of both spins, and are converged to about 5%, except beside narrow peaks and in dips. Those at the Fermi level are averaged over about 0.1 eV, so beside a steep edge they take in its tail.", "The rest of the states lies in shells that aren't named, such as most elements' outer s, or in no orbital, as between the atoms. Most metals' empty p shells aren't projected on, so their neighbours' counts and shares take in part of that weight.", "The empty d shell of Ca is projected on for the shares, and not for the counts.", "The d shells of Ca and La are wide enough to take in part of the neighbours' states, so their weight in the filled states and at the Fermi level can be too high.", "The f shell of La is empty in the free atom, so its count is mixed in from other states, and its weight in the filled states and at the Fermi level depends much on the projection.", "These states are calculated without spin–orbit coupling, which would split Sb 5p."], "values": {"filled_shells": {"La 5d": {"electrons_per_atom": 1.8, "centre_eV": -2.64, "lower_mark_eV": -5.8, "upper_mark_eV": -0.8}, "La 4f": {"electrons_per_atom": 0.2, "centre_eV": -2.05, "lower_mark_eV": -3.3, "upper_mark_eV": -1.0}, "Sb 5s": {"electrons_per_atom": 1.6, "centre_eV": -9.03, "lower_mark_eV": -9.4, "upper_mark_eV": -8.5}, "Sb 5p": {"electrons_per_atom": 4.1, "centre_eV": -2.18, "lower_mark_eV": -3.3, "upper_mark_eV": -1.4}, "N 2p": {"electrons_per_atom": 4.1, "centre_eV": -2.66, "lower_mark_eV": -3.6, "upper_mark_eV": -1.6}}, "states_at_the_fermi_level_per_eV_per_atom": 0.28, "mean_states_per_eV_per_atom_in_ranges_from_the_fermi_level": {"−1.5 to 0 eV": 0.22, "−0.3 to 0 eV": 0.23, "0 to 0.3 eV": 0.28, "0 to 1.5 eV": 0.45}, "shares_at_the_fermi_level_percent": {"La 5d": 72, "Sb 5p": 11, "La 4f": 6, "Ca 3d": 3, "N 2p": 2, "the rest": 5}, "states_at_the_fermi_level_per_eV_per_atom_of_its_element": {"Ca 3d": 0.048, "La 5d": 0.55, "La 4f": 0.049, "Sb 5s": 0.003, "Sb 5p": 0.12, "N 2p": 0.029}}, "structure": {"cell": {"a": 4.928, "c": 25.684}, "sites": [["Ca", "4e", 0, 0, 0.3031], ["La", "8g", 0, 0.5, 0.0882], ["Sb", "2a", 0, 0, 0], ["Sb", "4e", 0, 0, 0.1793], ["N", "4e", 0, 0, 0.3956]], "relaxed_in": "r²SCAN+rVV10", "starting_structure": "a calculated one from the Alexandria database"}, "ground_state": {"method": "r²SCAN+rVV10", "program": "our DFT code", "energy_above_hull_meV_per_atom": 93, "magnetic_order": "none"}, "notes_on_the_results": {"notes": ["Within 1.5 eV of the Fermi level the density of states, per eV and atom and averaged over about 0.1 eV, is highest (1.04) at the lower end of that range. Within 1.5 eV of the Fermi level it is lowest (0.002) at −0.70 eV."]}, "run_times": {"this_property": ["Our DFT code, r²SCAN+rVV10 single point with density of states, 2 runs (11 atoms, 8×8×8 k-mesh, 14×14×14 k-mesh for the density of states): 42 to 46 s each on 16 vCPUs (AMD EPYC).", "Of these, the runs added for the analysis of the shells (methods run: r²SCAN+rVV10) used 11 vCPU-minutes.", "Of these, the runs added for the analysis of the Fermi level (methods run: r²SCAN+rVV10) used 12 vCPU-minutes.", "A calculation may also rest on runs that weren't added for it."]}}